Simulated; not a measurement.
{"title": "The residual resistivity of amorphous Ir80P20", "composition, at.%": {"Ir": 80.0, "P": 20.0}, "series": ["The residual resistivity of amorphous Ir–P"], "method": "The Kubo–Greenwood formula, summed by our own script on the levels and velocities of plane-wave PAW DFT in VASP 6.6.1, in r²SCAN, PBEsol and LDA, all on structures that PBEsol relaxed at 400 eV on 2×2×2 k-points. Each method has one self-consistent run on each cell, on 8 other inequivalent k-points, at 400 eV, with a Gaussian smearing of 0.1 eV and the PBE PAW datasets P and Ir. The runs have no spin, and no moments were tried. A periodic cell conducts perfectly by itself, so each one's conductivity, as a mean over directions, was summed with an added scattering rate η of 0.1 to 0.5 eV (a Lorentzian's half width), and fitted to 1/(ρ + aη) + cη. The result is the cells' mean ρ, and the extrapolation is our own. The atoms are at rest, so it leaves out phonons, as well as grain boundaries, surfaces, spin–orbit coupling and localisation beyond the cell.", "structures found by": "Three glasses of 140 atoms in a cube were quenched on the learned potential PET-MAD-XS, which has no spin, with every mass set to 40 u. Each random packing was held at 4200 K for 4 ps, cooled to 1260 K at a fixed volume, in 20 ps, and then further at zero pressure. The learned potential PET-MAD relaxed its atoms, and PBEsol then relaxed those and its volume. That is a far faster quench than any real one, and a deposited film may be less dense, differently ordered, partly crystalline or of several phases.", "our tests": "We haven't tested the size of the glass's cell, or the speed of its quench.", "lab check": "This method missed its lab check on glasses. r²SCAN (or PBEsol, for one with moments) was off by a factor of 1.5 on average, where our limit for passing is 1.35, against the measured resistivities of 14 amorphous alloys of transition metals with Si, Al or N. It was too low for 12 of them, and sevenfold too low for the richest in Si. It also put two of Ti with Si in the wrong order, among three pairs that differ only in composition. All were of two elements, only one had N, and none had Cu, Ru, Rh, Ir, B, C, O or two transition metals.", "results": {"r²SCAN": {"the residual resistivity, in µΩ·cm": 140, "the same from each cell alone, µΩ·cm": [136, 140, 143], "the same from η of 0.2 to 0.6 eV, µΩ·cm": 138, "states at the Fermi level, per eV and atom": 0.76}, "PBEsol": {"the residual resistivity, in µΩ·cm": 136, "the same from each cell alone, µΩ·cm": [133, 136, 140], "the same from η of 0.2 to 0.6 eV, µΩ·cm": 134, "states at the Fermi level, per eV and atom": 0.82}, "LDA": {"the residual resistivity, in µΩ·cm": 135, "the same from each cell alone, µΩ·cm": [131, 134, 139], "the same from η of 0.2 to 0.6 eV, µΩ·cm": 133, "states at the Fermi level, per eV and atom": 0.82}}, "the methods' range, as % of their mean": 4, "each element's rough share of the states at the Fermi level within the atoms' spheres, in r²SCAN, %": {"Ir": 98, "P": 2}, "the relaxed cells, in PBEsol": {"density, g/cm³": 18.2, "shortest and typical distance from an atom of the first element to the nearest of the second, Å": {"P–P": [2.72, 3.21], "P–Ir": [2.21, 2.27], "Ir–Ir": [2.47, 2.61]}}, "the first cell": {"vectors, Å": [[12.695, 0.0, 0.0], [0.0, 12.695, 0.0], [0.0, 0.0, 12.695]], "atoms, Å": [["P", 1.19, 6.51, 2.4], ["P", 8.96, 1.79, 11.73], ["P", 9.99, 1.94, 4.68], ["P", 10.5, 6.58, 0.83], ["P", 0.22, 9.2, 2.4], ["P", 0.8, 8.38, 11.47], ["P", 3.79, 0.72, 10.64], ["P", 0.07, 9.55, 5.2], ["P", 4.99, 3.11, 12.1], ["P", 11.2, 11.88, 2.71], ["P", 7.13, 8.49, 1.92], ["P", 2.55, 11.67, 3.59], ["P", 6.86, 2.9, 9.41], ["P", 4.86, 11.83, 7.46], ["P", 4.2, 6.31, 9.84], ["P", 7.08, 5.18, 6.79], ["P", 7.57, 6.15, 11.76], ["P", 11.35, 5.5, 11.18], ["P", 7.16, 4.99, 2.58], ["P", 11.39, 4.78, 6.96], ["P", 5.84, 8.56, 7.48], ["P", 8.05, 12.06, 9.05], ["P", 12.52, 11.54, 8.82], ["P", 12.55, 1.16, 5.8], ["P", 7.57, 11.98, 1.51], ["P", 3.05, 1.59, 7.65], ["P", 9.73, 8.6, 7.01], ["P", 7.01, 1.47, 5.81], ["Ir", 12.52, 9.91, 0.23], ["Ir", 8.11, 1.55, 7.96], ["Ir", 5.31, 1.42, 7.59], ["Ir", 4.24, 9.86, 12.1], ["Ir", 4.62, 2.9, 9.75], ["Ir", 1.62, 12.49, 10.03], ["Ir", 8.02, 5.46, 4.64], ["Ir", 1.98, 11.48, 12.4], ["Ir", 4.78, 9.06, 1.92], ["Ir", 0.32, 3.31, 11.46], ["Ir", 10.25, 11.44, 0.6], ["Ir", 4.05, 6.94, 7.57], ["Ir", 10.7, 5.94, 5.03], ["Ir", 6.76, 1.8, 12.62], ["Ir", 2.74, 4.86, 8.88], ["Ir", 0.01, 4.01, 8.95], ["Ir", 11.17, 0.21, 7.45], ["Ir", 11.73, 7.25, 2.77], ["Ir", 1.12, 5.06, 0.64], ["Ir", 11.0, 10.42, 6.47], ["Ir", 8.15, 6.61, 1.22], ["Ir", 10.18, 10.9, 9.08], ["Ir", 2.28, 9.48, 1.28], ["Ir", 5.61, 5.11, 11.12], ["Ir", 6.84, 10.01, 0.23], ["Ir", 4.99, 4.45, 7.26], ["Ir", 5.91, 0.29, 2.63], ["Ir", 3.09, 11.29, 6.1], ["Ir", 6.46, 6.31, 8.77], ["Ir", 4.04, 4.61, 3.43], ["Ir", 7.82, 9.63, 7.99], ["Ir", 1.68, 3.53, 4.2], ["Ir", 12.39, 9.31, 9.6], ["Ir", 6.55, 8.68, 4.11], ["Ir", 11.83, 3.29, 5.18], ["Ir", 7.54, 8.04, 10.5], ["Ir", 5.25, 12.23, 12.01], ["Ir", 9.85, 5.19, 2.72], ["Ir", 8.13, 12.18, 11.9], ["Ir", 3.72, 2.78, 5.8], ["Ir", 0.96, 5.88, 10.88], ["Ir", 10.53, 3.43, 10.38], ["Ir", 8.05, 3.81, 11.18], ["Ir", 9.11, 1.03, 1.2], ["Ir", 9.12, 7.65, 3.66], ["Ir", 4.4, 11.32, 9.62], ["Ir", 9.81, 6.36, 7.52], ["Ir", 12.61, 12.52, 0.86], ["Ir", 4.26, 1.39, 0.88], ["Ir", 11.21, 1.5, 12.13], ["Ir", 8.01, 2.05, 3.4], ["Ir", 5.42, 6.32, 5.14], ["Ir", 8.64, 9.75, 5.24], ["Ir", 4.47, 4.89, 0.83], ["Ir", 2.05, 0.7, 2.08], ["Ir", 0.81, 5.75, 7.21], ["Ir", 12.45, 0.98, 3.48], ["Ir", 1.7, 7.59, 8.96], ["Ir", 11.82, 11.8, 11.1], ["Ir", 5.08, 8.56, 9.76], ["Ir", 0.17, 2.45, 1.29], ["Ir", 2.6, 3.26, 1.65], ["Ir", 2.1, 0.83, 4.81], ["Ir", 10.55, 2.78, 7.78], ["Ir", 10.54, 2.63, 2.59], ["Ir", 5.98, 3.1, 2.12], ["Ir", 1.29, 0.22, 7.32], ["Ir", 3.24, 7.13, 3.88], ["Ir", 8.57, 3.17, 5.91], ["Ir", 8.48, 3.63, 1.15], ["Ir", 2.86, 4.04, 11.52], ["Ir", 4.4, 8.86, 5.64], ["Ir", 5.02, 0.35, 5.14], ["Ir", 9.34, 5.95, 10.18], ["Ir", 3.91, 11.51, 1.47], ["Ir", 2.02, 2.4, 9.5], ["Ir", 7.74, 12.35, 4.5], ["Ir", 9.23, 9.8, 11.49], ["Ir", 5.58, 7.49, 12.47], ["Ir", 1.97, 9.52, 3.96], ["Ir", 11.01, 9.8, 3.66], ["Ir", 3.06, 7.6, 11.38], ["Ir", 4.03, 1.99, 3.41], ["Ir", 12.02, 7.8, 6.45], ["Ir", 12.28, 1.46, 9.58], ["Ir", 10.37, 12.44, 4.83], ["Ir", 3.03, 7.02, 1.22], ["Ir", 9.81, 0.7, 9.91], ["Ir", 11.08, 4.34, 0.45], ["Ir", 9.83, 8.37, 9.34], ["Ir", 6.3, 10.73, 6.02], ["Ir", 6.1, 3.46, 4.83], ["Ir", 0.65, 6.13, 4.65], ["Ir", 11.88, 6.7, 9.1], ["Ir", 8.41, 4.26, 8.4], ["Ir", 12.38, 4.55, 2.82], ["Ir", 2.06, 1.42, 12.13], ["Ir", 10.19, 8.84, 1.22], ["Ir", 0.93, 10.21, 7.23], ["Ir", 2.95, 5.28, 5.81], ["Ir", 4.68, 10.81, 3.88], ["Ir", 6.86, 10.56, 10.31], ["Ir", 5.51, 6.6, 2.46], ["Ir", 1.31, 3.09, 6.85], ["Ir", 8.45, 10.22, 2.63], ["Ir", 8.74, 11.82, 6.86], ["Ir", 11.19, 7.82, 11.59], ["Ir", 2.0, 7.9, 6.2], ["Ir", 3.3, 9.49, 7.99], ["Ir", 2.24, 9.93, 10.31], ["Ir", 7.58, 7.45, 6.36], ["Ir", 6.32, 0.68, 9.96]]}, "run_times": ["melting and quenching, on the learned potential PET-MAD-XS, 3 runs (140 atoms): 532 to 552 s each on 4 vCPUs (Intel Xeon).", "relaxations with the learned potential PET-MAD, and not DFT, 3 runs (140 atoms): 35 to 40 s each on 4 vCPUs (AMD EPYC).", "PBEsol relaxation, in VASP, 8 runs (140 atoms): 675 to 4,357 s each on 32 vCPUs (AMD EPYC, Intel Xeon).", "r²SCAN single point with optical matrix elements, in VASP, 3 runs (140 atoms): 1,993 to 2,543 s each on 32 vCPUs (AMD EPYC, Intel Xeon).", "PBEsol single point with optical matrix elements, in VASP, 3 runs (140 atoms): 1,157 to 1,845 s each on 32 vCPUs (AMD EPYC, Intel Xeon).", "LDA single point with optical matrix elements, in VASP, 3 runs (140 atoms): 1,494 to 1,935 s each on 32 vCPUs (AMD EPYC)."]}